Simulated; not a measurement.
{"series": "the step X• + HF → X–F + H (X is the site's own atom), at the dangling bonds in a stack of SiO₂ on strained Si₀.₇₅Ge₀.₂₅(110)", "what_changes": "the site", "about": "These values are gathered from the members' own records, and the series may have further members that aren't given here. A pair of members is compared in the methods that have both. The methods disagree on it if two put it in opposite orders, each by more than any stated margin, and it's otherwise too close to tell if one is within that margin. Signs are counted likewise. A percentage is null where the mean size is within the margin. Agreement between methods doesn't show that they're right.", "quantities": [{"quantity": "the barrier from the start, in eV", "methods_and_checks": ["Plane-wave PAW DFT, with waves that fade out about a cutoff of 510 eV and end at 561, the one k-point (¼, ¼, ¼) and 0.01 eV of Gaussian smearing. A learned potential proposed each route, and r²SCAN and HSE06 each relaxed its ends and its elastic band, unless a member's note says otherwise. The other hybrids are single points on HSE06's path, and the other functionals on r²SCAN's. Each member has its own lowest route, so the partner atoms can differ, as well as what the series changes. A route has a start and an end. Each is this route's own local minimum, with the reactants or the products side by side, and their lowest form can lie well under it. A site alone was relaxed once from the clean stack's structure, with no search for lower forms. Against 10 measured activation energies of H₂'s reaction with dangling bonds and of the H's loss, with zero-point terms, HSE06 was 0.35 eV off on average (16% of their size). That missed our marks, but beat predicting no change between like cases. The others' mean misses were: HISS 0.36 eV (17%), r²SCAN 0.39 eV (18%). At the Si and Ge of a channel, its barriers counted from H₂ in the gas were on average 0.33 eV too low (21%), and its energies to free an H atom 0.48 eV too high (18%). Some of the measured barriers count from H₂ dissolved in the oxide, which could move that first error by 0.1 eV (6%) either way. Those are all in Si, SiGe, SiC or SiO₂, and no other material's, passivant's or step's energy was checked."], "members": [{"member": "a dangling bond on Si, backed by three O, at H127, 4.3 Å into the amorphous SiO₂ from interface 2, strained Si₀.₇₅Ge₀.₂₅(110) under SiO₂", "HSE06": 0.8, "HISS": 0.88, "LC-ωPBE": 0.78, "r²SCAN": 0.72, "r²SCAN+rVV10": 0.73, "RPBE": 0.68}, {"member": "a dangling bond on Si, backed by three Si (a centre of the Pb family), at H121, 0.9 Å into the Si₀.₇₅Ge₀.₂₅ from interface 1, strained Si₀.₇₅Ge₀.₂₅(110) under SiO₂", "note": "In HSE06 and r²SCAN the H that is given off ends bonded to Si99, and not as a free atom.", "HSE06": 1.06, "HISS": 1.19, "LC-ωPBE": 1.21, "r²SCAN": 1.03, "r²SCAN+rVV10": 1.03, "RPBE": 0.91}, {"member": "a dangling bond on Si, backed by three Si (a centre of the Pb family), at H124, 0.7 Å into the Si₀.₇₅Ge₀.₂₅ from interface 2, strained Si₀.₇₅Ge₀.₂₅(110) under SiO₂", "note": "In HSE06 and r²SCAN the H that is given off ends bonded to Si19, and not as a free atom.", "HSE06": 1.01, "HISS": 1.16, "LC-ωPBE": 1.16, "r²SCAN": 0.94, "r²SCAN+rVV10": 0.94, "RPBE": 0.79}, {"member": "a dangling bond on Si, backed by two O and one Si, at H123, 1.4 Å into the amorphous SiO₂ from interface 1, strained Si₀.₇₅Ge₀.₂₅(110) under SiO₂", "HSE06": 0.86, "HISS": 0.95, "LC-ωPBE": 0.81, "r²SCAN": 0.78, "r²SCAN+rVV10": 0.79, "RPBE": 0.64}, {"member": "a dangling bond on Si, backed by two Si and one Ge, at H125, 0.8 Å into the Si₀.₇₅Ge₀.₂₅ from interface 2, strained Si₀.₇₅Ge₀.₂₅(110) under SiO₂", "note": "In HSE06 and r²SCAN the H that is given off ends bonded to Si1, and not as a free atom.", "HSE06": 1.41, "HISS": 1.57, "LC-ωPBE": 1.63, "r²SCAN": 1.33, "r²SCAN+rVV10": 1.33, "RPBE": 1.27}], "agreement": {"margin": 0.05, "all methods": {"on_each_member's_sign": {"agree": 5, "disagree": 0}, "on_each_pair's_order": {"agree": 8, "disagree": 0, "too_close_to_tell": 2}}, "HISS against HSE06": {"on_each_member's_sign": {"agree": 5, "disagree": 0}, "on_each_pair's_order": {"agree": 9, "disagree": 0, "too_close_to_tell": 1}, "mean_difference": 0.122, "mean_absolute_difference_as_percent_of_the_mean_size": 11.9, "mean_absolute_difference_in_changes_between_members_as_percent_of_their_mean_size": 15.5}, "LC-ωPBE against HSE06": {"on_each_member's_sign": {"agree": 5, "disagree": 0}, "on_each_pair's_order": {"agree": 8, "disagree": 0, "too_close_to_tell": 2}, "mean_difference": 0.09, "mean_absolute_difference_as_percent_of_the_mean_size": 11.5, "mean_absolute_difference_in_changes_between_members_as_percent_of_their_mean_size": 50.0}, "r²SCAN against HSE06": {"on_each_member's_sign": {"agree": 5, "disagree": 0}, "on_each_pair's_order": {"agree": 9, "disagree": 0, "too_close_to_tell": 1}, "mean_difference": -0.068, "mean_absolute_difference_as_percent_of_the_mean_size": 6.6, "mean_absolute_difference_in_changes_between_members_as_percent_of_their_mean_size": 7.7}, "r²SCAN+rVV10 against HSE06": {"on_each_member's_sign": {"agree": 5, "disagree": 0}, "on_each_pair's_order": {"agree": 9, "disagree": 0, "too_close_to_tell": 1}, "mean_difference": -0.064, "mean_absolute_difference_as_percent_of_the_mean_size": 6.2, "mean_absolute_difference_in_changes_between_members_as_percent_of_their_mean_size": 7.0}, "RPBE against HSE06": {"on_each_member's_sign": {"agree": 5, "disagree": 0}, "on_each_pair's_order": {"agree": 8, "disagree": 0, "too_close_to_tell": 2}, "mean_difference": -0.17, "mean_absolute_difference_as_percent_of_the_mean_size": 16.5, "mean_absolute_difference_in_changes_between_members_as_percent_of_their_mean_size": 19.7}}}, {"quantity": "the reverse barrier, in eV", "methods_and_checks": ["Plane-wave PAW DFT, with waves that fade out about a cutoff of 510 eV and end at 561, the one k-point (¼, ¼, ¼) and 0.01 eV of Gaussian smearing. A learned potential proposed each route, and r²SCAN and HSE06 each relaxed its ends and its elastic band, unless a member's note says otherwise. The other hybrids are single points on HSE06's path, and the other functionals on r²SCAN's. Each member has its own lowest route, so the partner atoms can differ, as well as what the series changes. A route has a start and an end. Each is this route's own local minimum, with the reactants or the products side by side, and their lowest form can lie well under it. A site alone was relaxed once from the clean stack's structure, with no search for lower forms. Against 10 measured activation energies of H₂'s reaction with dangling bonds and of the H's loss, with zero-point terms, HSE06 was 0.35 eV off on average (16% of their size). That missed our marks, but beat predicting no change between like cases. The others' mean misses were: HISS 0.36 eV (17%), r²SCAN 0.39 eV (18%). At the Si and Ge of a channel, its barriers counted from H₂ in the gas were on average 0.33 eV too low (21%), and its energies to free an H atom 0.48 eV too high (18%). Some of the measured barriers count from H₂ dissolved in the oxide, which could move that first error by 0.1 eV (6%) either way. Those are all in Si, SiGe, SiC or SiO₂, and no other material's, passivant's or step's energy was checked."], "members": [{"member": "a dangling bond on Si, backed by three O, at H127, 4.3 Å into the amorphous SiO₂ from interface 2, strained Si₀.₇₅Ge₀.₂₅(110) under SiO₂", "HSE06": 1.73, "HISS": 1.94, "LC-ωPBE": 1.79, "r²SCAN": 1.68, "r²SCAN+rVV10": 1.69, "RPBE": 1.44}, {"member": "a dangling bond on Si, backed by three Si (a centre of the Pb family), at H121, 0.9 Å into the Si₀.₇₅Ge₀.₂₅ from interface 1, strained Si₀.₇₅Ge₀.₂₅(110) under SiO₂", "note": "In HSE06 and r²SCAN the H that is given off ends bonded to Si99, and not as a free atom.", "HSE06": 1.15, "HISS": 1.25, "LC-ωPBE": 1.26, "r²SCAN": 1.2, "r²SCAN+rVV10": 1.17, "RPBE": 1.1}, {"member": "a dangling bond on Si, backed by three Si (a centre of the Pb family), at H124, 0.7 Å into the Si₀.₇₅Ge₀.₂₅ from interface 2, strained Si₀.₇₅Ge₀.₂₅(110) under SiO₂", "note": "In HSE06 and r²SCAN the H that is given off ends bonded to Si19, and not as a free atom.", "HSE06": 1.19, "HISS": 1.28, "LC-ωPBE": 1.25, "r²SCAN": 1.23, "r²SCAN+rVV10": 1.21, "RPBE": 1.13}, {"member": "a dangling bond on Si, backed by two O and one Si, at H123, 1.4 Å into the amorphous SiO₂ from interface 1, strained Si₀.₇₅Ge₀.₂₅(110) under SiO₂", "HSE06": 1.8, "HISS": 2.01, "LC-ωPBE": 1.88, "r²SCAN": 1.73, "r²SCAN+rVV10": 1.73, "RPBE": 1.54}, {"member": "a dangling bond on Si, backed by two Si and one Ge, at H125, 0.8 Å into the Si₀.₇₅Ge₀.₂₅ from interface 2, strained Si₀.₇₅Ge₀.₂₅(110) under SiO₂", "note": "In HSE06 and r²SCAN the H that is given off ends bonded to Si1, and not as a free atom.", "HSE06": 1.24, "HISS": 1.4, "LC-ωPBE": 1.47, "r²SCAN": 1.31, "r²SCAN+rVV10": 1.29, "RPBE": 1.12}], "agreement": {"margin": 0.05, "all methods": {"on_each_member's_sign": {"agree": 5, "disagree": 0}, "on_each_pair's_order": {"agree": 6, "disagree": 0, "too_close_to_tell": 4}}, "HISS against HSE06": {"on_each_member's_sign": {"agree": 5, "disagree": 0}, "on_each_pair's_order": {"agree": 8, "disagree": 0, "too_close_to_tell": 2}, "mean_difference": 0.154, "mean_absolute_difference_as_percent_of_the_mean_size": 10.8, "mean_absolute_difference_in_changes_between_members_as_percent_of_their_mean_size": 19.0}, "LC-ωPBE against HSE06": {"on_each_member's_sign": {"agree": 5, "disagree": 0}, "on_each_pair's_order": {"agree": 8, "disagree": 0, "too_close_to_tell": 2}, "mean_difference": 0.108, "mean_absolute_difference_as_percent_of_the_mean_size": 7.6, "mean_absolute_difference_in_changes_between_members_as_percent_of_their_mean_size": 21.2}, "r²SCAN against HSE06": {"on_each_member's_sign": {"agree": 5, "disagree": 0}, "on_each_pair's_order": {"agree": 7, "disagree": 0, "too_close_to_tell": 3}, "mean_difference": 0.008, "mean_absolute_difference_as_percent_of_the_mean_size": 3.9, "mean_absolute_difference_in_changes_between_members_as_percent_of_their_mean_size": 20.7}, "r²SCAN+rVV10 against HSE06": {"on_each_member's_sign": {"agree": 5, "disagree": 0}, "on_each_pair's_order": {"agree": 7, "disagree": 0, "too_close_to_tell": 3}, "mean_difference": -0.004, "mean_absolute_difference_as_percent_of_the_mean_size": 2.8, "mean_absolute_difference_in_changes_between_members_as_percent_of_their_mean_size": 16.3}, "RPBE against HSE06": {"on_each_member's_sign": {"agree": 5, "disagree": 0}, "on_each_pair's_order": {"agree": 7, "disagree": 0, "too_close_to_tell": 3}, "mean_difference": -0.156, "mean_absolute_difference_as_percent_of_the_mean_size": 11.0, "mean_absolute_difference_in_changes_between_members_as_percent_of_their_mean_size": 37.0}}}, {"quantity": "the reaction energy, in eV", "methods_and_checks": ["Plane-wave PAW DFT, with waves that fade out about a cutoff of 510 eV and end at 561, the one k-point (¼, ¼, ¼) and 0.01 eV of Gaussian smearing. A learned potential proposed each route, and r²SCAN and HSE06 each relaxed its ends and its elastic band, unless a member's note says otherwise. The other hybrids are single points on HSE06's path, and the other functionals on r²SCAN's. Each member has its own lowest route, so the partner atoms can differ, as well as what the series changes. A route has a start and an end. Each is this route's own local minimum, with the reactants or the products side by side, and their lowest form can lie well under it. A site alone was relaxed once from the clean stack's structure, with no search for lower forms. Against 10 measured activation energies of H₂'s reaction with dangling bonds and of the H's loss, with zero-point terms, HSE06 was 0.35 eV off on average (16% of their size). That missed our marks, but beat predicting no change between like cases. The others' mean misses were: HISS 0.36 eV (17%), r²SCAN 0.39 eV (18%). At the Si and Ge of a channel, its barriers counted from H₂ in the gas were on average 0.33 eV too low (21%), and its energies to free an H atom 0.48 eV too high (18%). Some of the measured barriers count from H₂ dissolved in the oxide, which could move that first error by 0.1 eV (6%) either way. Those are all in Si, SiGe, SiC or SiO₂, and no other material's, passivant's or step's energy was checked."], "members": [{"member": "a dangling bond on Si, backed by three O, at H127, 4.3 Å into the amorphous SiO₂ from interface 2, strained Si₀.₇₅Ge₀.₂₅(110) under SiO₂", "HSE06": -0.93, "HISS": -1.06, "LC-ωPBE": -1.01, "r²SCAN": -0.96, "r²SCAN+rVV10": -0.96, "RPBE": -0.76}, {"member": "a dangling bond on Si, backed by three Si (a centre of the Pb family), at H121, 0.9 Å into the Si₀.₇₅Ge₀.₂₅ from interface 1, strained Si₀.₇₅Ge₀.₂₅(110) under SiO₂", "note": "In HSE06 and r²SCAN the H that is given off ends bonded to Si99, and not as a free atom.", "HSE06": -0.09, "HISS": -0.06, "LC-ωPBE": -0.04, "r²SCAN": -0.17, "r²SCAN+rVV10": -0.14, "RPBE": -0.19}, {"member": "a dangling bond on Si, backed by three Si (a centre of the Pb family), at H124, 0.7 Å into the Si₀.₇₅Ge₀.₂₅ from interface 2, strained Si₀.₇₅Ge₀.₂₅(110) under SiO₂", "note": "In HSE06 and r²SCAN the H that is given off ends bonded to Si19, and not as a free atom.", "HSE06": -0.18, "HISS": -0.12, "LC-ωPBE": -0.08, "r²SCAN": -0.29, "r²SCAN+rVV10": -0.27, "RPBE": -0.34}, {"member": "a dangling bond on Si, backed by two O and one Si, at H123, 1.4 Å into the amorphous SiO₂ from interface 1, strained Si₀.₇₅Ge₀.₂₅(110) under SiO₂", "HSE06": -0.94, "HISS": -1.06, "LC-ωPBE": -1.07, "r²SCAN": -0.95, "r²SCAN+rVV10": -0.95, "RPBE": -0.89}, {"member": "a dangling bond on Si, backed by two Si and one Ge, at H125, 0.8 Å into the Si₀.₇₅Ge₀.₂₅ from interface 2, strained Si₀.₇₅Ge₀.₂₅(110) under SiO₂", "note": "In HSE06 and r²SCAN the H that is given off ends bonded to Si1, and not as a free atom.", "HSE06": 0.16, "HISS": 0.17, "LC-ωPBE": 0.16, "r²SCAN": 0.02, "r²SCAN+rVV10": 0.04, "RPBE": 0.15}], "agreement": {"margin": 0.05, "all methods": {"on_each_member's_sign": {"agree": 3, "disagree": 0, "too_close_to_tell": 2}, "on_each_pair's_order": {"agree": 8, "disagree": 0, "too_close_to_tell": 2}}, "HISS against HSE06": {"on_each_member's_sign": {"agree": 5, "disagree": 0}, "on_each_pair's_order": {"agree": 9, "disagree": 0, "too_close_to_tell": 1}, "mean_difference": -0.03, "mean_absolute_difference_as_percent_of_the_mean_size": 15.2, "mean_absolute_difference_in_changes_between_members_as_percent_of_their_mean_size": 17.4}, "LC-ωPBE against HSE06": {"on_each_member's_sign": {"agree": 4, "disagree": 0, "too_close_to_tell": 1}, "on_each_pair's_order": {"agree": 8, "disagree": 0, "too_close_to_tell": 2}, "mean_difference": -0.012, "mean_absolute_difference_as_percent_of_the_mean_size": 15.7, "mean_absolute_difference_in_changes_between_members_as_percent_of_their_mean_size": 19.4}, "r²SCAN against HSE06": {"on_each_member's_sign": {"agree": 4, "disagree": 0, "too_close_to_tell": 1}, "on_each_pair's_order": {"agree": 9, "disagree": 0, "too_close_to_tell": 1}, "mean_difference": -0.074, "mean_absolute_difference_as_percent_of_the_mean_size": 16.1, "mean_absolute_difference_in_changes_between_members_as_percent_of_their_mean_size": 11.2}, "r²SCAN+rVV10 against HSE06": {"on_each_member's_sign": {"agree": 4, "disagree": 0, "too_close_to_tell": 1}, "on_each_pair's_order": {"agree": 9, "disagree": 0, "too_close_to_tell": 1}, "mean_difference": -0.06, "mean_absolute_difference_as_percent_of_the_mean_size": 13.0, "mean_absolute_difference_in_changes_between_members_as_percent_of_their_mean_size": 9.2}, "RPBE against HSE06": {"on_each_member's_sign": {"agree": 5, "disagree": 0}, "on_each_pair's_order": {"agree": 9, "disagree": 0, "too_close_to_tell": 1}, "mean_difference": -0.01, "mean_absolute_difference_as_percent_of_the_mean_size": 21.3, "mean_absolute_difference_in_changes_between_members_as_percent_of_their_mean_size": 26.6}}}, {"quantity": "the top's height over the separated reactants, with the site neutral, any molecule in the gas and any carrier at the band edge of Si₀.₇₅Ge₀.₂₅, in eV", "methods_and_checks": ["Plane-wave PAW DFT, with waves that fade out about a cutoff of 510 eV and end at 561, the one k-point (¼, ¼, ¼) and 0.01 eV of Gaussian smearing. A learned potential proposed each route, and r²SCAN and HSE06 each relaxed its ends and its elastic band, unless a member's note says otherwise. The other hybrids are single points on HSE06's path, and the other functionals on r²SCAN's. Each member has its own lowest route, so the partner atoms can differ, as well as what the series changes. A route has a start and an end. Each is this route's own local minimum, with the reactants or the products side by side, and their lowest form can lie well under it. A site alone was relaxed once from the clean stack's structure, with no search for lower forms. Against 10 measured activation energies of H₂'s reaction with dangling bonds and of the H's loss, with zero-point terms, HSE06 was 0.35 eV off on average (16% of their size). That missed our marks, but beat predicting no change between like cases. The others' mean misses were: HISS 0.36 eV (17%), r²SCAN 0.39 eV (18%). At the Si and Ge of a channel, its barriers counted from H₂ in the gas were on average 0.33 eV too low (21%), and its energies to free an H atom 0.48 eV too high (18%). Some of the measured barriers count from H₂ dissolved in the oxide, which could move that first error by 0.1 eV (6%) either way. Those are all in Si, SiGe, SiC or SiO₂, and no other material's, passivant's or step's energy was checked."], "members": [{"member": "a dangling bond on Si, backed by three O, at H127, 4.3 Å into the amorphous SiO₂ from interface 2, strained Si₀.₇₅Ge₀.₂₅(110) under SiO₂", "HSE06": 0.88, "HISS": 0.92, "LC-ωPBE": 0.87, "r²SCAN": 0.62, "r²SCAN+rVV10": 0.47, "RPBE": 1.11}, {"member": "a dangling bond on Si, backed by three Si (a centre of the Pb family), at H121, 0.9 Å into the Si₀.₇₅Ge₀.₂₅ from interface 1, strained Si₀.₇₅Ge₀.₂₅(110) under SiO₂", "note": "In HSE06 and r²SCAN the H that is given off ends bonded to Si99, and not as a free atom.", "HSE06": 1.17, "HISS": 1.29, "LC-ωPBE": 1.36, "r²SCAN": 0.95, "r²SCAN+rVV10": 0.8, "RPBE": 1.32}, {"member": "a dangling bond on Si, backed by three Si (a centre of the Pb family), at H124, 0.7 Å into the Si₀.₇₅Ge₀.₂₅ from interface 2, strained Si₀.₇₅Ge₀.₂₅(110) under SiO₂", "note": "In HSE06 and r²SCAN the H that is given off ends bonded to Si19, and not as a free atom.", "HSE06": 1.46, "HISS": 1.57, "LC-ωPBE": 1.62, "r²SCAN": 1.2, "r²SCAN+rVV10": 1.04, "RPBE": 1.68}, {"member": "a dangling bond on Si, backed by two O and one Si, at H123, 1.4 Å into the amorphous SiO₂ from interface 1, strained Si₀.₇₅Ge₀.₂₅(110) under SiO₂", "HSE06": 1.3, "HISS": 1.33, "LC-ωPBE": 1.2, "r²SCAN": 0.98, "r²SCAN+rVV10": 0.83, "RPBE": 1.53}, {"member": "a dangling bond on Si, backed by two Si and one Ge, at H125, 0.8 Å into the Si₀.₇₅Ge₀.₂₅ from interface 2, strained Si₀.₇₅Ge₀.₂₅(110) under SiO₂", "note": "In HSE06 and r²SCAN the H that is given off ends bonded to Si1, and not as a free atom.", "HSE06": 1.51, "HISS": 1.64, "LC-ωPBE": 1.76, "r²SCAN": 1.24, "r²SCAN+rVV10": 1.07, "RPBE": 1.7}], "agreement": {"margin": 0.05, "all methods": {"on_each_member's_sign": {"agree": 5, "disagree": 0}, "on_each_pair's_order": {"agree": 8, "disagree": 1, "too_close_to_tell": 1}}, "HISS against HSE06": {"on_each_member's_sign": {"agree": 5, "disagree": 0}, "on_each_pair's_order": {"agree": 8, "disagree": 0, "too_close_to_tell": 2}, "mean_difference": 0.086, "mean_absolute_difference_as_percent_of_the_mean_size": 6.8, "mean_absolute_difference_in_changes_between_members_as_percent_of_their_mean_size": 18.1}, "LC-ωPBE against HSE06": {"on_each_member's_sign": {"agree": 5, "disagree": 0}, "on_each_pair's_order": {"agree": 8, "disagree": 1, "too_close_to_tell": 1}, "mean_difference": 0.098, "mean_absolute_difference_as_percent_of_the_mean_size": 11.2, "mean_absolute_difference_in_changes_between_members_as_percent_of_their_mean_size": 58.1}, "r²SCAN against HSE06": {"on_each_member's_sign": {"agree": 5, "disagree": 0}, "on_each_pair's_order": {"agree": 8, "disagree": 0, "too_close_to_tell": 2}, "mean_difference": -0.266, "mean_absolute_difference_as_percent_of_the_mean_size": 21.0, "mean_absolute_difference_in_changes_between_members_as_percent_of_their_mean_size": 13.5}, "r²SCAN+rVV10 against HSE06": {"on_each_member's_sign": {"agree": 5, "disagree": 0}, "on_each_pair's_order": {"agree": 8, "disagree": 0, "too_close_to_tell": 2}, "mean_difference": -0.422, "mean_absolute_difference_as_percent_of_the_mean_size": 33.4, "mean_absolute_difference_in_changes_between_members_as_percent_of_their_mean_size": 14.8}, "RPBE against HSE06": {"on_each_member's_sign": {"agree": 5, "disagree": 0}, "on_each_pair's_order": {"agree": 9, "disagree": 0, "too_close_to_tell": 1}, "mean_difference": 0.204, "mean_absolute_difference_as_percent_of_the_mean_size": 16.1, "mean_absolute_difference_in_changes_between_members_as_percent_of_their_mean_size": 12.9}}}, {"quantity": "the reaction energy between the separated reactants and products, in eV", "methods_and_checks": ["Plane-wave PAW DFT, with waves that fade out about a cutoff of 510 eV and end at 561, the one k-point (¼, ¼, ¼) and 0.01 eV of Gaussian smearing. A learned potential proposed each route, and r²SCAN and HSE06 each relaxed its ends and its elastic band, unless a member's note says otherwise. The other hybrids are single points on HSE06's path, and the other functionals on r²SCAN's. Each member has its own lowest route, so the partner atoms can differ, as well as what the series changes. A route has a start and an end. Each is this route's own local minimum, with the reactants or the products side by side, and their lowest form can lie well under it. A site alone was relaxed once from the clean stack's structure, with no search for lower forms. Against 10 measured activation energies of H₂'s reaction with dangling bonds and of the H's loss, with zero-point terms, HSE06 was 0.35 eV off on average (16% of their size). That missed our marks, but beat predicting no change between like cases. The others' mean misses were: HISS 0.36 eV (17%), r²SCAN 0.39 eV (18%). At the Si and Ge of a channel, its barriers counted from H₂ in the gas were on average 0.33 eV too low (21%), and its energies to free an H atom 0.48 eV too high (18%). Some of the measured barriers count from H₂ dissolved in the oxide, which could move that first error by 0.1 eV (6%) either way. Those are all in Si, SiGe, SiC or SiO₂, and no other material's, passivant's or step's energy was checked."], "members": [{"member": "a dangling bond on Si, backed by three O, at H127, 4.3 Å into the amorphous SiO₂ from interface 2, strained Si₀.₇₅Ge₀.₂₅(110) under SiO₂", "HSE06": -0.96, "HISS": -1.12, "LC-ωPBE": -1.04, "r²SCAN": -1.03, "r²SCAN+rVV10": -1.1, "RPBE": -0.58}, {"member": "a dangling bond on Si, backed by three Si (a centre of the Pb family), at H121, 0.9 Å into the Si₀.₇₅Ge₀.₂₅ from interface 1, strained Si₀.₇₅Ge₀.₂₅(110) under SiO₂", "note": "In HSE06 and r²SCAN the H that is given off ends bonded to Si99, and not as a free atom.", "HSE06": 0.33, "HISS": 0.23, "LC-ωPBE": 0.18, "r²SCAN": 0.26, "r²SCAN+rVV10": 0.18, "RPBE": 0.55}, {"member": "a dangling bond on Si, backed by three Si (a centre of the Pb family), at H124, 0.7 Å into the Si₀.₇₅Ge₀.₂₅ from interface 2, strained Si₀.₇₅Ge₀.₂₅(110) under SiO₂", "note": "In HSE06 and r²SCAN the H that is given off ends bonded to Si19, and not as a free atom.", "HSE06": 0.6, "HISS": 0.48, "LC-ωPBE": 0.44, "r²SCAN": 0.5, "r²SCAN+rVV10": 0.41, "RPBE": 0.92}, {"member": "a dangling bond on Si, backed by two O and one Si, at H123, 1.4 Å into the amorphous SiO₂ from interface 1, strained Si₀.₇₅Ge₀.₂₅(110) under SiO₂", "HSE06": -0.57, "HISS": -0.73, "LC-ωPBE": -0.74, "r²SCAN": -0.68, "r²SCAN+rVV10": -0.76, "RPBE": -0.19}, {"member": "a dangling bond on Si, backed by two Si and one Ge, at H125, 0.8 Å into the Si₀.₇₅Ge₀.₂₅ from interface 2, strained Si₀.₇₅Ge₀.₂₅(110) under SiO₂", "note": "In HSE06 and r²SCAN the H that is given off ends bonded to Si1, and not as a free atom.", "HSE06": 0.65, "HISS": 0.52, "LC-ωPBE": 0.48, "r²SCAN": 0.5, "r²SCAN+rVV10": 0.41, "RPBE": 0.96}], "agreement": {"margin": 0.05, "all methods": {"on_each_member's_sign": {"agree": 5, "disagree": 0}, "on_each_pair's_order": {"agree": 9, "disagree": 0, "too_close_to_tell": 1}}, "HISS against HSE06": {"on_each_member's_sign": {"agree": 5, "disagree": 0}, "on_each_pair's_order": {"agree": 9, "disagree": 0, "too_close_to_tell": 1}, "mean_difference": -0.134, "mean_absolute_difference_as_percent_of_the_mean_size": 21.5, "mean_absolute_difference_in_changes_between_members_as_percent_of_their_mean_size": 3.6}, "LC-ωPBE against HSE06": {"on_each_member's_sign": {"agree": 5, "disagree": 0}, "on_each_pair's_order": {"agree": 9, "disagree": 0, "too_close_to_tell": 1}, "mean_difference": -0.146, "mean_absolute_difference_as_percent_of_the_mean_size": 23.5, "mean_absolute_difference_in_changes_between_members_as_percent_of_their_mean_size": 4.6}, "r²SCAN against HSE06": {"on_each_member's_sign": {"agree": 5, "disagree": 0}, "on_each_pair's_order": {"agree": 9, "disagree": 0, "too_close_to_tell": 1}, "mean_difference": -0.1, "mean_absolute_difference_as_percent_of_the_mean_size": 16.1, "mean_absolute_difference_in_changes_between_members_as_percent_of_their_mean_size": 4.6}, "r²SCAN+rVV10 against HSE06": {"on_each_member's_sign": {"agree": 5, "disagree": 0}, "on_each_pair's_order": {"agree": 9, "disagree": 0, "too_close_to_tell": 1}, "mean_difference": -0.182, "mean_absolute_difference_as_percent_of_the_mean_size": 29.3, "mean_absolute_difference_in_changes_between_members_as_percent_of_their_mean_size": 5.5}, "RPBE against HSE06": {"on_each_member's_sign": {"agree": 5, "disagree": 0}, "on_each_pair's_order": {"agree": 9, "disagree": 0, "too_close_to_tell": 1}, "mean_difference": 0.322, "mean_absolute_difference_as_percent_of_the_mean_size": 51.8, "mean_absolute_difference_in_changes_between_members_as_percent_of_their_mean_size": 8.9}}}]}